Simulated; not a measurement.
{"film": "amorphous In–Zn oxide (In:Zn = 5:1)", "defect": "an oxygen vacancy", "method": "Plane-wave PAW DFT in VASP 6.6.1, with the potentials In_d, Ga_d_GW, Zn, O and H, at 450 eV, in a periodic amorphous cell of about 72 metal atoms, made self-consistent at the one k-point (¼, ¼, ¼). Each run begins with a rough one in PBEsol, which in a charged cell gives a BRMIX warning, as it starts from neutral atoms. Every run is a single point at a structure that r²SCAN relaxed in our DFT code, in a cell that a learned potential had quenched. A defect's structure is a minimum from a search about one site. It needn't be the lowest there, nor its charge the stable one. The cell has one defect for about 100 O, and a uniform background cancels any charge. Its O are matched to the perfect film's by the least movement, which also names any vacant site, and a distance from the defect is from the nearest of that site and its H. The O K edge is the absorption of X-rays by one O's 1s electron, in the dipole approximation, as the mean of three polarisations. The cell is made self-consistent, without spin, with a whole 1s electron or half of one taken from that O and from the cell, in the meta-GGA r²SCAN or LAK. With that density held, the empty levels are found at four special k-points. A line's energy is its level, plus the cost in total energy of the whole hole in the same functional, plus one constant for each method, which puts crystalline ZnO's highest peak at 537.6 eV, the median of seven published spectra, which span 1.1 eV. Lines are Gaussians, 1 eV wide at half height, and there are no vibrations or excitations of a second electron. Everything is for 528 to 548 eV. The edge is where the cross-section first reaches 0.25 Mb, the mean energy is weighted by it, and a peak is a maximum that stands out by 3% of the highest. An initial-state shift is the depth of r²SCAN's 1s level with no hole, less the mean in the perfect cell. For that, the levels of the half of the atoms that lie furthest from the defect are aligned with the perfect cell's. The O is the hydroxyl's, or at a vacancy the one within 4 Å whose level the vacancy changes most, up or down. It's compared with the O at the same site of the perfect film. A film's spectrum would be the mean over all its O. The initial-state shifts aren't corrected for the charged defect's periodic images or background. In, Ga and Zn count as bonded to O within 2.65, 2.35 and 2.5 Å, and to H within 2.45, 2.2 and 2.25, and H to O within 1.3.", "film's_making": "The film is modelled by 7 cubic, periodic and stoichiometric cells of 174 atoms, with no surface and no hydrogen of their own. A learned potential cooled each from a melt, at 30 K/ps from 1,900 to 700 K, at no pressure. Most compositions were cooled more slowly, but those like this one then tend to crystallise. 1 more of this film's cells was dropped for beginning to crystallise. r²SCAN relaxed the cells to zero pressure, though a cube keeps a shear stress of about 1 GPa, and aged them: it put a vacancy (neutral, and +2) or a proton at each O, or a hydride beside each metal atom, relaxed, undid that and relaxed again, and kept any form that was over 0.04 eV lower with no O–O or metal–metal bond. A wider search can still find lower ones. A sputtered or ALD film isn't made so, and its structure may differ.", "known_errors": "At three sites in r²SCAN with a whole hole, a 3×3×3 mesh in place of the four k-points changed the cross-section by 1% on average, and moved the edge and peaks by at most 0.1 eV, though a faint peak can come or go. No larger cell was tried, and no second code has repeated a spectrum.", "lab_check": "Six measured peaks of crystalline β-Ga₂O₃, In₂O₃ and Mg(OH)₂ were compared with our nearest ones. On the scale that we had fixed beforehand, from the highest peaks of ZnO and MgO, r²SCAN's with a whole hole were 1.0 eV off on average, or 30% of the peaks' spacing, which misses our bar of 15%. That matched different peaks of MgO, so after seeing the spectra we set the scale here on ZnO alone. On it the miss is 0.5 eV (15%) with a whole hole in either functional, which is no fresh test. Half a hole does as well on the oxides, but gives no separate first peak in the hydroxide. The heights weren't checked, and we found no measured spectrum of a film like these or of a defect.", "series": "O K edges: oxygen vacancies in amorphous In–Zn oxide (In:Zn = 5:1)", "cell": {"name": "cell 4, site 76", "atoms_with_no_defect": "In60 Zn12 O102", "side_Å": 13.25, "film's_density_g/cm³": 6.63}, "charge": "+2", "metals_about_the_vacant_site_in_the_perfect_film": "In3", "atoms_within_4_Å_of_the_defect_or_described_below,_by_their_numbers_in_this_cell,_xyz_in_Å": "the vacant site: 0.00 0.00 0.00; In 8: 1.95 -1.03 -0.08; In 7: -0.02 1.58 1.86; O 141: 1.43 1.97 0.46; O 90: -1.38 -0.05 2.28; In 35: -2.04 -1.00 -1.44; O 142: -1.30 -2.43 -0.08; O 170: 1.02 -2.38 1.21; Zn 64: -0.80 -1.91 1.98; O 88: -1.66 0.91 -2.18; O 73: 0.00 -1.19 -2.75; O 163: -1.79 2.34 0.76; O 81: 2.53 -0.03 -1.83; O 80: 1.71 0.54 2.75; In 21: -1.49 2.80 -1.27; O 99: -3.46 -0.83 0.29; O 172: 0.46 2.99 -2.04; O 166: 2.10 -2.75 -1.31; In 46: -3.35 0.96 1.50; O 104: 3.70 -0.46 0.89; In 32: 0.34 -3.84 -0.27; In 28: 3.21 1.58 1.54; Zn 68: 1.41 3.68 -0.41", "O": "atom 141", "is": "the most changed O within 4 Å", "neighbours_(and_how_many_O_each_metal_has)": "Zn at 1.92 Å (4 O), In at 2.05 Å (5 O), In at 2.12 Å (5 O)", "from_the_defect_Å": 2.47, "in_the_perfect_film": "Zn at 1.85 Å (4 O), In at 2.04 Å (5 O), In at 2.04 Å (6 O)", "moved_from_there_Å": 0.59, "initial-state_shift_in_r²SCAN_eV": 0.36, "of_which_the_change_from_the_perfect_film_eV": 1.04, "absorption_in_the_perfect_film": {"cross-section_in_Mb_at_every_0.5_eV_from_528_eV": {"r²SCAN, whole hole": "0.00 0.00 0.00 0.01 0.02 0.06 0.13 0.23 0.31 0.39 0.56 0.75 0.81 0.80 0.81 0.79 0.75 0.76 0.76 0.76 0.70 0.62 0.64 0.61 0.57 0.56 0.50 0.41 0.37 0.37 0.35 0.33 0.33 0.33 0.33 0.33 0.32 0.32 0.36 0.42 0.46", "r²SCAN, half a hole": "0.00 0.00 0.01 0.03 0.06 0.11 0.19 0.25 0.27 0.35 0.54 0.68 0.75 0.84 0.90 0.85 0.81 0.84 0.87 0.90 0.86 0.86 0.83 0.72 0.69 0.70 0.64 0.56 0.54 0.48 0.43 0.40 0.39 0.39 0.40 0.36 0.34 0.36 0.42 0.47 0.47", "LAK, whole hole": "0.00 0.00 0.00 0.01 0.02 0.07 0.14 0.24 0.31 0.39 0.58 0.80 0.85 0.79 0.81 0.81 0.76 0.76 0.73 0.71 0.63 0.55 0.58 0.56 0.52 0.53 0.49 0.40 0.36 0.37 0.34 0.33 0.33 0.33 0.32 0.33 0.33 0.33 0.36 0.41 0.43"}, "peaks_in_eV_(and_Mb)": {"r²SCAN, whole hole": "534.1 (0.81)", "r²SCAN, half a hole": "535.0 (0.90), 537.4 (0.90)", "LAK, whole hole": "533.8 (0.86), 535.2 (0.82), 539.1 (0.59)"}, "edge_eV": {"r²SCAN, whole hole": 531.58, "r²SCAN, half a hole": 531.58, "LAK, whole hole": 531.58}, "mean_energy_eV": {"r²SCAN, whole hole": 538.59, "r²SCAN, half a hole": 538.79, "LAK, whole hole": 538.53}}, "absorption_with_the_defect": {"cross-section_in_Mb_at_every_0.5_eV_from_528_eV": {"r²SCAN, whole hole": "0.00 0.00 0.00 0.01 0.03 0.10 0.23 0.46 0.67 0.74 0.71 0.76 0.82 0.79 0.78 0.74 0.62 0.55 0.57 0.56 0.55 0.52 0.44 0.42 0.42 0.38 0.35 0.40 0.50 0.53 0.49 0.48 0.49 0.51 0.51 0.47 0.43 0.38 0.33 0.30 0.31", "r²SCAN, half a hole": "0.00 0.00 0.00 0.02 0.08 0.18 0.34 0.50 0.62 0.69 0.75 0.87 0.92 0.95 0.98 0.87 0.73 0.71 0.70 0.70 0.71 0.63 0.57 0.55 0.48 0.40 0.38 0.49 0.59 0.60 0.57 0.58 0.60 0.60 0.58 0.54 0.47 0.40 0.35 0.34 0.36", "LAK, whole hole": "0.00 0.00 0.00 0.01 0.05 0.13 0.28 0.53 0.66 0.68 0.68 0.77 0.81 0.77 0.76 0.71 0.59 0.53 0.55 0.54 0.53 0.49 0.41 0.39 0.39 0.36 0.35 0.40 0.50 0.53 0.48 0.47 0.49 0.52 0.49 0.44 0.40 0.36 0.31 0.29 0.30"}, "peaks_in_eV_(and_Mb)": {"r²SCAN, whole hole": "534.0 (0.82), 542.3 (0.53), 544.6 (0.52)", "r²SCAN, half a hole": "534.9 (0.98), 542.2 (0.60), 544.2 (0.61)", "LAK, whole hole": "533.9 (0.81), 542.3 (0.53), 544.5 (0.52)"}, "edge_eV": {"r²SCAN, whole hole": 531.06, "r²SCAN, half a hole": 530.74, "LAK, whole hole": 530.93}, "mean_energy_eV": {"r²SCAN, whole hole": 538.47, "r²SCAN, half a hole": 538.48, "LAK, whole hole": 538.39}}, "change_from_the_perfect_film_eV": {"edge": {"r²SCAN, whole hole": -0.52, "r²SCAN, half a hole": -0.84, "LAK, whole hole": -0.65}, "mean energy": {"r²SCAN, whole hole": -0.11, "r²SCAN, half a hole": -0.31, "LAK, whole hole": -0.14}}, "run_times": ["r²SCAN ground state, with core levels and field gradients, in VASP, 2 runs (173 to 174 atoms): 573 to 692 s each on 16 vCPUs (AMD EPYC, Intel Xeon).", "r²SCAN single point with a core hole, and its absorption at that density, in VASP, 2 runs (173 to 174 atoms): 2,027 to 2,581 s each on 16 vCPUs (AMD EPYC).", "r²SCAN single point with half a core hole, and its absorption at that density, in VASP, 2 runs (173 to 174 atoms): 1,489 to 1,757 s each on 16 vCPUs (AMD EPYC, Intel Xeon).", "LAK single point with a core hole, and its absorption at that density, in VASP, 2 runs (173 to 174 atoms): 3,150 to 3,380 s each on 16 vCPUs (AMD EPYC, Intel Xeon).", "LAK ground state, with core levels and field gradients, in VASP, 2 runs (173 to 174 atoms): 512 to 756 s each on 16 vCPUs (AMD EPYC, Intel Xeon)."]}